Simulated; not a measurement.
{"formula": "K2CuP3S9", "space_group": "P2_1/c", "property": "electric field gradients and quadrupole couplings", "method": {"name": "r²SCAN+rVV10", "program": "dft", "known_error": "In our tests on 74 crystals, 83 quadrupole couplings of various elements lay typically 10% from the measured ones, and within 25% four times in five, though small ones can be far off."}, "notes": ["The gradients are for atoms at rest. Vzz is the tensor's principal value of largest size. A coupling is the size of eQVzz/h, for the isotope's tabulated quadrupole moment Q (Stone, IAEA, INDC(NDS)-0833, 2021). A site's number counts its element's sites in the structure's order.", "The remaining notes are on the crystal's structure and ground state.", "r²SCAN+rVV10 puts Cu's and Ag's filled d levels too high, so such a compound's gap is typically 0.6 to 1.1 eV too narrow, and can close."], "structure": {"cell": {"a": 6.804, "b": 23.355, "c": 10.649, "beta": 118.96}, "sites": [["K", "4e", -0.0048, 0.0459, 0.2375], ["K", "4e", 0.3064, 0.6946, 0.1284], ["Cu", "4e", 0.2449, 0.607, 0.8121], ["P", "4e", 0.0888, 0.2232, 0.7819], ["P", "4e", 0.2176, 0.0974, 0.6577], ["P", "4e", 0.2448, 0.0999, 0.9938], ["S", "4e", 0.0706, 0.5739, 0.5824], ["S", "4e", 0.0996, 0.57, 0.9486], ["S", "4e", 0.1663, 0.1951, 0.3037], ["S", "4e", 0.2375, 0.7045, 0.8079], ["S", "4e", 0.2412, 0.1884, 0.6641], ["S", "4e", 0.2831, 0.19, 0.9926], ["S", "4e", 0.3938, 0.0666, 0.8723], ["S", "4e", 0.4016, 0.0715, 0.5687], ["S", "4e", 0.4593, 0.0777, 0.193]], "relaxed_in": "r²SCAN+rVV10", "starting_structure": "a calculated one from the Materials Project"}, "values": {"sites": {"K1": {"Vzz_1e21_V_per_m2": -0.72, "asymmetry": 0.63, "isotope": "39K", "quadrupole_coupling_size_MHz": 1.05, "highest_NQR_line_MHz": 0.559}, "K2": {"Vzz_1e21_V_per_m2": -0.76, "asymmetry": 0.59, "isotope": "39K", "quadrupole_coupling_size_MHz": 1.1, "highest_NQR_line_MHz": 0.582}, "Cu": {"Vzz_1e21_V_per_m2": 3.4, "asymmetry": 0.6, "Vzz_axis": "at 17° to its shortest bond (to S)", "isotope": "63Cu", "quadrupole_coupling_size_MHz": 18.1, "highest_NQR_line_MHz": 9.59}, "P1": {"Vzz_1e21_V_per_m2": -4.62, "asymmetry": 0.59}, "P2": {"Vzz_1e21_V_per_m2": -3.78, "asymmetry": 0.6}, "P3": {"Vzz_1e21_V_per_m2": -4.61, "asymmetry": 0.62}, "S1": {"Vzz_1e21_V_per_m2": 18.0, "asymmetry": 0.31, "isotope": "33S", "quadrupole_coupling_size_MHz": 30.2, "highest_NQR_line_MHz": 15.3}, "S2": {"Vzz_1e21_V_per_m2": 17.7, "asymmetry": 0.34, "isotope": "33S", "quadrupole_coupling_size_MHz": 29.8, "highest_NQR_line_MHz": 15.2}, "S3": {"Vzz_1e21_V_per_m2": 18.3, "asymmetry": 0.11, "isotope": "33S", "quadrupole_coupling_size_MHz": 30.7, "highest_NQR_line_MHz": 15.4}, "S4": {"Vzz_1e21_V_per_m2": 18.0, "asymmetry": 0.27, "isotope": "33S", "quadrupole_coupling_size_MHz": 30.1, "highest_NQR_line_MHz": 15.2}, "S5": {"Vzz_1e21_V_per_m2": -20.2, "asymmetry": 0.59, "isotope": "33S", "quadrupole_coupling_size_MHz": 33.8, "highest_NQR_line_MHz": 17.9}, "S6": {"Vzz_1e21_V_per_m2": -20.6, "asymmetry": 0.56, "isotope": "33S", "quadrupole_coupling_size_MHz": 34.6, "highest_NQR_line_MHz": 18.2}, "S7": {"Vzz_1e21_V_per_m2": -20.4, "asymmetry": 0.56, "isotope": "33S", "quadrupole_coupling_size_MHz": 34.3, "highest_NQR_line_MHz": 18.0}, "S8": {"Vzz_1e21_V_per_m2": 18.4, "asymmetry": 0.18, "isotope": "33S", "quadrupole_coupling_size_MHz": 30.9, "highest_NQR_line_MHz": 15.5}, "S9": {"Vzz_1e21_V_per_m2": 18.5, "asymmetry": 0.09, "isotope": "33S", "quadrupole_coupling_size_MHz": 31.1, "highest_NQR_line_MHz": 15.6}}}, "ground_state": {"method": "r²SCAN+rVV10", "program": "dft", "energy_above_hull_meV_per_atom": 0, "magnetic_order": "none"}, "notes_on_the_results": {"notes": ["By Löwdin's projections, Cu's d orbitals hold 9.78 electrons, and dxy + dx²−y² − (dxz + dyz)/2 − dz² is +0.04, with z along the axis of Vzz. These counts move charge from anions to cations, so they compare only between sites with like neighbours, and to about 0.03 electron. A positive imbalance makes Vzz more positive, but uneven p orbitals, which aren't counted, often outweigh it."]}, "run_times": {"this_property": ["r²SCAN+rVV10 single point with electric field gradients (60 atoms, 30 k-points): 85 s on 16 vCPUs (AMD EPYC).", "r²SCAN+rVV10 single point (60 atoms, 30 k-points): 1.9 min on 16 vCPUs (AMD EPYC).", "Together these used 54 vCPU-minutes."]}}